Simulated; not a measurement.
{"formula": "Bi3ReO8", "space_group": "I2_13", "property": "relaxed structure and formation energy", "method": {"name": "r²SCAN", "program": "dft", "known_error": "On oxides and halides in our tests, it missed measured formation enthalpies by 0.07 eV per atom and volumes by 1% on average. Its competing phases and elements may have used any of our builds. Put on one zero, their energies agreed within 0.13 meV per atom in nine of ten, but about one magnetic run in fifty ended in another state."}, "notes": ["A learned potential took the relaxation's first steps, and DFT finished it. No distortion of lower symmetry was looked for, except any that an order of spins or orbitals brings, so the crystal may be unstable against one.", "The values with spin–orbit coupling rest on a further run, with no atom moved. All the others leave it out. In our tests on four compounds of Pb, formation energies lay 0.12 eV per atom below measured enthalpies on average without the coupling, and 0.03 below with it.", "The hull is built from a list of measured and predicted phases of these elements, in the same method. Most of those were relaxed by a learned potential and then loosely by DFT, which in a few left the potential's cell as it was.", "In our tests the cohesive energies of 22 transition metals missed by 0.4 eV per atom on average, and a compound carries its elements' errors in proportion.", "Without spin–orbit coupling, which lowers free atoms of Tl, Pb, Bi and Po, the cohesive energy is too high.", "A label such as O1 counts that element's sites, in the structure's order.", "The formation energy is relative to rhombohedral Bi, hcp Re and O₂ molecules.", "Our list of phases has no other structure of this formula, so none was compared."], "structure": {"cell": {"a": 11.581}, "sites": [["Bi", "24c", 0.0994, 0.1341, 0.6143], ["Re", "8a", 0.1301, 0.1301, 0.1301], ["O", "8a", 0.2169, 0.2169, 0.2169], ["O", "8a", 0.4703, 0.4703, 0.4703], ["O", "12b", 0.4782, 0, 0.25], ["O", "12b", 0.7181, 0, 0.25], ["O", "24c", 0.0073, 0.3792, 0.1877]], "relaxed_in": "r²SCAN", "before_relaxation": {"source": "a calculated one from the Materials Project", "space_group": "I2_13", "cell": {"a": 11.499}, "sites": [["Bi", "24c", 0.102, 0.1353, 0.6118], ["Re", "8a", 0.1304, 0.1304, 0.1304], ["O", "8a", 0.2181, 0.2181, 0.2181], ["O", "8a", 0.4748, 0.4748, 0.4748], ["O", "12b", 0.4794, 0, 0.25], ["O", "12b", 0.721, 0, 0.25], ["O", "24c", 0.0079, 0.3794, 0.1903]]}}, "values": {"formation_energy_eV_per_atom": -1.535, "energy_above_hull_meV_per_atom": 0, "cohesive_energy_eV_per_atom": 4.63, "band_gap_eV": 3.06, "gap_is_direct": false, "least_direct_gap_eV": 3.08, "density_g_per_cm3": 8.05, "volume_Å3_per_atom": 16.18, "magnetic_order": "none", "formation_energy_with_spin_orbit_eV_per_atom": -1.418, "band_gap_with_spin_orbit_eV": 3.04, "least_direct_gap_with_spin_orbit_eV": 3.09, "dimensions_of_bonding": 3, "is_polar": false, "nearest_neighbours_Å": {"Re–O": 1.73, "Bi–O": 2.14}, "neighbours": {"Bi": "6 O (4 at 2.14 to 2.39 and 2 at 2.78 to 2.87 Å) [1 more O at 3.04 Å]", "Re": "4 O (3 at 1.73 and 1 at 1.74 Å) [ReO₄ tetrahedron]", "O1": "1 Re at 1.74 Å", "O2": "3 Bi at 2.16 Å", "O3": "4 Bi (2 at 2.37 and 2 at 2.39 Å)", "O4": "4 Bi (2 at 2.14 and 2 at 2.78 Å, the nearest two 112° apart)", "O5": "1 Re at 1.73 Å and 1 Bi at 2.87 Å (Re–O–Bi 144°)"}, "shortest_distances_of_other_pairs_Å": {"Bi–Bi": 3.54}, "lowest_mixture_of_other_formulas": [{"formula": "BiReO5", "space_group": "P2_1/c", "share_of_atoms": 0.583, "formation_energy_eV_per_atom": -1.597, "structure_is_from": "Alexandria"}, {"formula": "Bi2O3", "space_group": "P2_1/c", "share_of_atoms": 0.417, "formation_energy_eV_per_atom": -1.284, "structure_is_from": "the Materials Project"}], "energy_above_that_mixture_meV_per_atom": -69}, "notes_on_the_results": {"notes": ["Through its 6 O, Bi shares edges with 5 Bi, and corners with 4 Bi (Bi–O–Bi 104 to 136°) and 1 Re. Through its 4 O, Re shares corners with 3 Bi.", "The relaxed crystal is itself among the listed phases, one from the Materials Project, and the Materials Project or the COD lists a sample in its space group.", "No moments survive from a start with parallel spins.", "The band gap is indirect, from H to Γ. The least direct gap lies at a point near k = (0.92, 0.04, 0.07). Here k is in the reciprocal axes of the conventional cell.", "Without spin–orbit coupling, a wide gap in r²SCAN of an oxide of Bi is typically within about 10% of the measured edge of absorption."]}, "run_times": {"relaxation_and_ground_state": ["The learned potential PET-MAD, first guess at the structure, which DFT may not use (48 atoms): 12 s on 4 vCPUs (AMD EPYC).", "r²SCAN single point (48 atoms, 3×3×3 k-mesh, spin-polarised): 20 s on 16 vCPUs (AMD EPYC).", "r²SCAN single point (48 atoms, 2×2×2 k-mesh): 17 s on 4 vCPUs (AMD EPYC).", "r²SCAN relaxation, 2 runs (48 atoms): 19 s (4×4×4 k-mesh, 2 steps) and 31 s (3×3×3 k-mesh, 8 steps) on 16 vCPUs (AMD EPYC).", "r²SCAN single point with band energies, 3 runs (48 atoms, 3×3×3 k-mesh): from 14 s (bands at 4 k-points) to 28 s (bands at 19 k-points) on 16 vCPUs (AMD EPYC), summing to 60 s.", "r²SCAN+SOC single point with band energies (48 atoms, 2×2×2 k-mesh, bands at 7 k-points): 44 s on 16 vCPUs (AMD EPYC).", "Together these used 48 vCPU-minutes."]}}